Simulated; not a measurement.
{"formula": "Ba8Ag2As", "space_group": "Cm", "property": "relaxed structure and formation energy", "method": {"name": "r²SCAN", "program": "dft", "known_error": "On alloys and other crystals with few anions or none in our tests, it missed measured formation enthalpies by 0.05 eV per atom and volumes by 1.5% on average. Its competing phases and elements may have used any of our builds. Put on one zero, their energies agreed within 0.13 meV per atom in nine of ten, but about one magnetic run in fifty ended in another state."}, "notes": ["The hull is built from a list of measured and predicted phases of these elements, in the same method. Most of those were relaxed by a learned potential and then loosely by DFT, which in a few left the potential's cell as it was.", "In our tests the cohesive energies of 22 transition metals missed by 0.4 eV per atom on average, and a compound carries its elements' errors in proportion.", "The states at the Fermi level are averaged over about 0.1 eV.", "A label such as Ba1 counts that element's sites, in the structure's order.", "The formation energy is relative to bcc Ba, fcc Ag and black As (not its usual form).", "Our list of phases has no other structure of this formula, so none was compared.", "r²SCAN can give a metal moments that are too large, or that the real one lacks, and can choose the wrong order."], "caution": "Some of these results are doubtful; see the notes after them.", "values": {"formation_energy_eV_per_atom": -0.336, "energy_above_hull_meV_per_atom": 69, "cohesive_energy_eV_per_atom": 2.6, "band_gap_eV": 0.0, "states_at_fermi_level_per_eV_per_atom": 0.69, "unenhanced_sommerfeld_coefficient_mJ_per_K2_per_mol_of_atoms": 1.62, "density_g_per_cm3": 4.25, "volume_Å3_per_atom": 49.33, "magnetic_order": "ferromagnetic", "kind_of_order_is_decided_in_this_method": false, "net_moment_μB_per_formula_unit": 0.6, "dimensions_of_bonding": 3, "is_polar": true, "nearest_neighbours_Å": {"Ba–As": 3.3, "Ba–Ag": 3.35}, "neighbours": {"Ba1": "2 Ag at 3.56 Å (92° apart) and 9 Ba at 4.45 to 4.72 Å", "Ba2": "2 Ag at 3.43 Å, 1 As at 3.49 Å and 4 Ba (2 at 4.34 and 2 at 4.36 Å)", "Ba3": "1 As at 3.30 Å, 7 Ba at 4.08 to 4.50 Å and 1 Ag at 4.14 Å", "Ba4": "1 As at 3.33 Å, 2 Ag at 3.35 and 3.45 Å and 6 Ba at 3.80 to 4.52 Å", "Ba5": "2 Ag at 3.37 and 3.41 Å, 1 As at 3.38 Å and 8 Ba at 3.90 to 4.60 Å", "Ag": "7 Ba (6 at 3.35 to 3.56 and 1 at 4.14 Å)", "As": "7 Ba at 3.30 to 3.49 Å"}, "lowest_mixture_of_other_formulas": [{"formula": "Ba", "share_of_atoms": 0.394}, {"formula": "BaAg", "space_group": "Pnma", "share_of_atoms": 0.364, "formation_energy_eV_per_atom": -0.267, "structure_is_from": "the Materials Project"}, {"formula": "Ba5As3", "space_group": "P6_3/mcm", "share_of_atoms": 0.242, "formation_energy_eV_per_atom": -1.269, "structure_is_from": "the Materials Project"}], "energy_above_that_mixture_meV_per_atom": 69}, "structure": {"cell": {"a": 10.121, "b": 14.399, "c": 7.837, "beta": 108.15}, "sites": [["Ba", "2a", 0, 0, 0], ["Ba", "2a", 0.2888, 0, 0.604], ["Ba", "4b", 0.1386, 0.3105, 0.7856], ["Ba", "4b", 0.3425, 0.3679, 0.4233], ["Ba", "4b", 0.4323, 0.1354, 0.1966], ["Ag", "4b", 0.1425, 0.1783, 0.3179], ["As", "2a", 0.6153, 0, 0.5408]], "relaxed_in": "r²SCAN", "before_relaxation": {"source": "a calculated one from the Alexandria database", "space_group": "Cm", "cell": {"a": 10.07, "b": 14.808, "c": 7.656, "beta": 110.76}, "sites": [["Ba", "2a", 0, 0, 0], ["Ba", "2a", 0.3066, 0, 0.6186], ["Ba", "4b", 0.1531, 0.31, 0.8016], ["Ba", "4b", 0.3584, 0.3691, 0.4288], ["Ba", "4b", 0.4403, 0.1309, 0.2027], ["Ag", "4b", 0.1518, 0.1827, 0.3187], ["As", "2a", 0.6394, 0, 0.5639]]}}, "notes_on_the_results": {"notes": ["DFT reaches this structure both by itself and after a learned potential has taken the relaxation's first steps. No distortion of lower symmetry was looked for, except any that an order of spins or orbitals brings, so the crystal may be unstable against one.", "The magnetic order is undecided, since no order with opposed spins was tried."]}, "run_times": {"relaxation_and_ground_state": ["The learned potential PET-MAD, first guess at the structure, which DFT may not use (11 atoms): 21 s on 4 vCPUs (AMD EPYC).", "r²SCAN single point, 3 runs (11 atoms): from 24 s (80 k-points, light settings) to 71 s (3×3×3 k-mesh, spin-polarised) on 4 vCPUs (AMD EPYC), summing to 2.8 min.", "r²SCAN single point, 2 runs (11 atoms, 80 k-points, spin-polarised, light settings): 33 to 41 s each on 16 vCPUs (AMD EPYC).", "r²SCAN relaxation, 6 runs (11 atoms): from 27 s (200 k-points, 2 steps) to 2.4 min (80 k-points, spin-polarised, 9 steps) on 16 vCPUs, summing to 6.9 min.", "r²SCAN single point with band energies (11 atoms, 160 k-points, bands at 154 k-points, spin-polarised): 2.0 min on 16 vCPUs (AMD EPYC).", "Together these used 2.9 vCPU-hours."]}}